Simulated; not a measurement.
{"formula": "BaAu2SiSeS3", "space_group": "P1", "property": "band gap under pressure", "method": {"name": "r²SCAN+rVV10, from cells of slightly less and more volume with the shape and atoms relaxed, at 0 K", "program": "dft", "known_error": "In our tests of r²SCAN on nine mostly stiff crystals without moments, the gap's dE/d ln V was on average 1.0 eV from the measured one and its dE/dP 7 meV per GPa, though a soft crystal's error per GPa can be many times that."}, "notes": ["The slopes leave out spin–orbit coupling, which can change them."], "caution": "The crystal's structure or ground state is in some doubt; see the notes after the results.", "structure": {"cell": {"a": 6.352, "b": 6.367, "c": 6.447, "alpha": 77.94, "beta": 60.27, "gamma": 61.08}, "sites": [["Ba", "1a", 0, 0, 0], ["Au", "1a", 0.4895, 0.3261, 0.6818], ["Au", "1a", 0.5009, 0.692, 0.3294], ["Si", "1a", 0.9874, 0.5014, 0.5129], ["Se", "1a", 0.3658, 0.4876, 0.1703], ["S", "1a", 0.0194, 0.5103, 0.827], ["S", "1a", 0.6451, 0.8274, 0.5206], ["S", "1a", 0.9611, 0.1812, 0.5011]], "relaxed_in": "r²SCAN+rVV10", "starting_structure": "a calculated one from the Open Quantum Materials Database"}, "values": {"gap_slope_with_pressure_meV_per_GPa": -140, "gap_slope_with_log_volume_eV": 4.92, "least_direct_gap_slope_with_log_volume_eV": 5.62, "hydrostatic_bulk_modulus_GPa": 35.0}, "ground_state": {"method": "r²SCAN+rVV10", "program": "dft", "energy_above_hull_meV_per_atom": 68, "band_gap_eV": 1.09, "band_gap_with_spin_orbit_eV": 1.04, "magnetic_order": "none"}, "notes_on_the_results": {"notes": ["With 2% less and more volume (steps of 0.02 in ln V), and the shape and atoms relaxed, the pressure changes by +0.74 and −0.66 GPa, which is a bulk modulus of 35.0 GPa. Each 1% of volume changes a by 0.05%, b by 0.36% and c by 0.39%, and the angles too.", "The r²SCAN+rVV10 gap changes by −100 meV when squeezed and by +96 meV when stretched, so dE/d ln V is 4.92 eV and dE/dP is −140.4 meV per GPa.", "The least direct gap changes by −115 meV when squeezed and by +110 meV when stretched, so its dE/d ln V is 5.62 eV and its dE/dP is −160.5 meV per GPa.", "The remaining notes are on the crystal's structure and ground state.", "At its size, the gap in r²SCAN+rVV10 is typically 20 to 40% too narrow, by our tests, and can be under half the real one."]}, "run_times": {"this_property": ["r²SCAN+rVV10 relaxation in a fixed cell, 11 runs (8 atoms, 6×6×6 k-mesh): from 13 s (1 step) to 41 s (5 steps) on 16 vCPUs (AMD EPYC), summing to 5.2 min.", "r²SCAN+rVV10 single point with band energies, 3 runs (8 atoms, bands at 119 k-points): from 13 s (4×4×4 k-mesh) to 15 s (5×5×5 k-mesh) on 16 vCPUs (AMD EPYC), summing to 41 s.", "Together these used 95 vCPU-minutes."]}}